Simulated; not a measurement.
{"formula": "PdTeBrCl", "space_group": "P-1", "property": "Bader charges", "method": {"name": "r²SCAN+rVV10, with Bader's analysis of the density", "program": "our DFT code", "known_error": "In our tests on over 100 crystals, our DFT code's and VASP's mean charges of an element differed by 0.01 e in the median, and by about 0.3 e at most, in perchlorates, where our DFT code's match a calculation with all the electrons."}, "notes": ["A Bader charge is not an oxidation state: in a salt it's usually smaller, and in an alloy it also counts how the atoms share the space.", "Our own script averages the atoms' charges, and gives any maximum of the density on a bond between two like atoms of a non-metal or metalloid to those atoms.", "The values leave out spin–orbit coupling."], "caution": "The crystal's structure or ground state is in some doubt; see the notes after the results.", "values": {"mean_charges_e": {"Pd": 0.08, "Te": 0.75, "Br": -0.35, "Cl": -0.48}, "mean_basin_volumes_Å3": {"Pd": 18.3, "Te": 24.7, "Br": 29.5, "Cl": 29.4}}, "structure": {"cell": {"a": 4.015, "b": 6.819, "c": 7.919, "alpha": 71.22, "beta": 84.09, "gamma": 85.25}, "sites": [["Pd", "2i", 0.235, 0.2562, 0.4908], ["Te", "2i", 0.3166, 0.9891, 0.3211], ["Br", "2i", 0.1816, 0.48, 0.7009], ["Cl", "2i", 0.3104, 0.8054, 0.9316]], "relaxed_in": "r²SCAN+rVV10", "starting_structure": "a calculated one, made by putting other elements into a structure from the Materials Project or the Crystallography Open Database and relaxing it with the learned potential PET-OMat"}, "ground_state": {"method": "r²SCAN+rVV10", "program": "our DFT code", "energy_above_hull_meV_per_atom": 4, "magnetic_order": "none"}, "notes_on_the_results": {"notes": ["The remaining notes are on the crystal's structure and ground state.", "In our tests on compounds of Rh, Ir, Pd, Pt or Au with oxygen or a halogen, so narrow a gap in r²SCAN+rVV10 was typically 45 to 65% narrower than HSE06's, which may itself be too wide."]}, "run_times": {"this_property": ["Our DFT code, r²SCAN+rVV10 single point with Bader charges (8 atoms, 200 k-points): 12 s on 16 vCPUs (Intel Xeon)."]}}